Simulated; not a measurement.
{"formula": "Ni2CrV3(PO4)6", "space_group": "P1", "property": "electric field gradients and quadrupole couplings", "method": {"name": "r²SCAN+U (U = 2.4 eV on Ni, 1 eV on Cr and 1 eV on V)", "program": "our DFT code", "known_error": "In our tests on 74 crystals, none a known magnet or with a U, 83 quadrupole couplings lay typically 10% from the measured ones, but small ones can be far off, and in four salts with nearly degenerate d orbitals Fe's Mössbauer splittings were mostly 1.6 to 3 times too large."}, "notes": ["The gradients are for atoms at rest. Vzz is the tensor's principal value of largest size. A coupling is the size of eQVzz/h, for the isotope's tabulated quadrupole moment Q (Stone, IAEA, INDC(NDS)-0833, 2021). A site's number counts its element's sites in the structure's order.", "The gradients are those of the magnetic state, whose order, uneven filling of the orbitals or slight distortion can give a site a gradient or an asymmetry that the structure's symmetry forbids. Where it makes a site's atoms differ, the largest is given. An NQR line leaves out the hyperfine field of that order, which would split it.", "The remaining notes are on the crystal's structure and ground state.", "In our tests on oxides, the gap in r²SCAN with a U missed measured ones by 0.5 eV on average, and was about as often too wide as too narrow.", "r²SCAN+U can choose the wrong magnetic order, or give one to a crystal that really has none.", "With a U, an order of the d orbitals can distort a crystal far more than it really does."], "caution": "Some of these results are doubtful; see the notes after them.", "values": {"sites": {"Ni1": {"Vzz_1e21_V_per_m2": -0.42, "asymmetry": 0.32, "isotope": "61Ni", "quadrupole_coupling_size_MHz": 1.63, "highest_NQR_line_MHz": 0.828}, "Ni2": {"Vzz_1e21_V_per_m2": 0.39, "asymmetry": 0.23, "isotope": "61Ni", "quadrupole_coupling_size_MHz": 1.52, "highest_NQR_line_MHz": 0.765}, "Cr": {"Vzz_1e21_V_per_m2": 0.56, "asymmetry": 0.39, "isotope": "53Cr", "quadrupole_coupling_size_MHz": 2.05, "highest_NQR_line_MHz": 1.05}, "V1": {"Vzz_1e21_V_per_m2": -7.27, "asymmetry": 0.72, "Vzz_axis": "at 75° to its shortest bond (to O)", "isotope": "51V", "quadrupole_coupling_size_MHz": 9.14, "highest_NQR_line_MHz": 1.85}, "V2": {"Vzz_1e21_V_per_m2": -9.69, "asymmetry": 0.38, "Vzz_axis": "at 61° to its shortest bond (to O)", "isotope": "51V", "quadrupole_coupling_size_MHz": 12.2, "highest_NQR_line_MHz": 2.57}, "V3": {"Vzz_1e21_V_per_m2": -10.3, "asymmetry": 0.18, "Vzz_axis": "at 60° to its shortest bond (to O)", "isotope": "51V", "quadrupole_coupling_size_MHz": 13.0, "highest_NQR_line_MHz": 2.78}, "P1": {"Vzz_1e21_V_per_m2": -2.11, "asymmetry": 0.32}, "P2": {"Vzz_1e21_V_per_m2": -1.87, "asymmetry": 0.36}, "P3": {"Vzz_1e21_V_per_m2": -2.36, "asymmetry": 0.38}, "P4": {"Vzz_1e21_V_per_m2": -1.82, "asymmetry": 0.36}, "P5": {"Vzz_1e21_V_per_m2": -2.23, "asymmetry": 0.31}, "P6": {"Vzz_1e21_V_per_m2": -2.45, "asymmetry": 0.34}, "O1": {"Vzz_1e21_V_per_m2": 10.6, "asymmetry": 0.16, "isotope": "17O", "quadrupole_coupling_size_MHz": 6.57, "highest_NQR_line_MHz": 1.96}, "O2": {"Vzz_1e21_V_per_m2": 9.76, "asymmetry": 0.58, "isotope": "17O", "quadrupole_coupling_size_MHz": 6.04, "highest_NQR_line_MHz": 1.71}, "O3": {"Vzz_1e21_V_per_m2": 9.88, "asymmetry": 0.79, "isotope": "17O", "quadrupole_coupling_size_MHz": 6.12, "highest_NQR_line_MHz": 1.68}, "O4": {"Vzz_1e21_V_per_m2": 9.94, "asymmetry": 0.22, "isotope": "17O", "quadrupole_coupling_size_MHz": 6.16, "highest_NQR_line_MHz": 1.83}, "O5": {"Vzz_1e21_V_per_m2": 9.78, "asymmetry": 0.05, "isotope": "17O", "quadrupole_coupling_size_MHz": 6.05, "highest_NQR_line_MHz": 1.82}, "O6": {"Vzz_1e21_V_per_m2": 9.44, "asymmetry": 0.78, "isotope": "17O", "quadrupole_coupling_size_MHz": 5.84, "highest_NQR_line_MHz": 1.6}, "O7": {"Vzz_1e21_V_per_m2": 10.0, "asymmetry": 0.64, "isotope": "17O", "quadrupole_coupling_size_MHz": 6.2, "highest_NQR_line_MHz": 1.74}, "O8": {"Vzz_1e21_V_per_m2": 10.1, "asymmetry": 0.23, "isotope": "17O", "quadrupole_coupling_size_MHz": 6.27, "highest_NQR_line_MHz": 1.86}, "O9": {"Vzz_1e21_V_per_m2": 9.66, "asymmetry": 0.1, "isotope": "17O", "quadrupole_coupling_size_MHz": 5.98, "highest_NQR_line_MHz": 1.79}, "O10": {"Vzz_1e21_V_per_m2": 9.41, "asymmetry": 0.76, "isotope": "17O", "quadrupole_coupling_size_MHz": 5.82, "highest_NQR_line_MHz": 1.6}, "O11": {"Vzz_1e21_V_per_m2": 9.4, "asymmetry": 0.78, "isotope": "17O", "quadrupole_coupling_size_MHz": 5.82, "highest_NQR_line_MHz": 1.6}, "O12": {"Vzz_1e21_V_per_m2": 10.1, "asymmetry": 0.25, "isotope": "17O", "quadrupole_coupling_size_MHz": 6.26, "highest_NQR_line_MHz": 1.86}, "O13": {"Vzz_1e21_V_per_m2": 9.96, "asymmetry": 0.23, "isotope": "17O", "quadrupole_coupling_size_MHz": 6.17, "highest_NQR_line_MHz": 1.83}, "O14": {"Vzz_1e21_V_per_m2": 9.42, "asymmetry": 0.78, "isotope": "17O", "quadrupole_coupling_size_MHz": 5.83, "highest_NQR_line_MHz": 1.6}, "O15": {"Vzz_1e21_V_per_m2": 9.48, "asymmetry": 0.77, "isotope": "17O", "quadrupole_coupling_size_MHz": 5.87, "highest_NQR_line_MHz": 1.61}, "O16": {"Vzz_1e21_V_per_m2": 10.6, "asymmetry": 0.17, "isotope": "17O", "quadrupole_coupling_size_MHz": 6.58, "highest_NQR_line_MHz": 1.96}, "O17": {"Vzz_1e21_V_per_m2": 10.0, "asymmetry": 0.26, "isotope": "17O", "quadrupole_coupling_size_MHz": 6.22, "highest_NQR_line_MHz": 1.84}, "O18": {"Vzz_1e21_V_per_m2": 9.85, "asymmetry": 0.79, "isotope": "17O", "quadrupole_coupling_size_MHz": 6.1, "highest_NQR_line_MHz": 1.67}, "O19": {"Vzz_1e21_V_per_m2": 9.39, "asymmetry": 0.78, "isotope": "17O", "quadrupole_coupling_size_MHz": 5.81, "highest_NQR_line_MHz": 1.59}, "O20": {"Vzz_1e21_V_per_m2": 10.6, "asymmetry": 0.16, "isotope": "17O", "quadrupole_coupling_size_MHz": 6.55, "highest_NQR_line_MHz": 1.96}, "O21": {"Vzz_1e21_V_per_m2": 10.0, "asymmetry": 0.25, "isotope": "17O", "quadrupole_coupling_size_MHz": 6.21, "highest_NQR_line_MHz": 1.84}, "O22": {"Vzz_1e21_V_per_m2": 9.83, "asymmetry": 0.61, "isotope": "17O", "quadrupole_coupling_size_MHz": 6.09, "highest_NQR_line_MHz": 1.72}, "O23": {"Vzz_1e21_V_per_m2": 9.82, "asymmetry": 0.81, "isotope": "17O", "quadrupole_coupling_size_MHz": 6.08, "highest_NQR_line_MHz": 1.66}, "O24": {"Vzz_1e21_V_per_m2": 9.81, "asymmetry": 0.13, "isotope": "17O", "quadrupole_coupling_size_MHz": 6.07, "highest_NQR_line_MHz": 1.81}}}, "structure": {"cell": {"a": 8.337, "b": 8.346, "c": 8.366, "alpha": 61.11, "beta": 61.24, "gamma": 61.25}, "sites": [["Ni", "1a", 0, 0, 0], ["Ni", "1a", 0.4992, 0.4996, 0.5007], ["Cr", "1a", 0.8599, 0.86, 0.8608], ["V", "1a", 0.142, 0.1385, 0.14], ["V", "1a", 0.3558, 0.3566, 0.3583], ["V", "1a", 0.6422, 0.6427, 0.6442], ["P", "1a", 0.0429, 0.7493, 0.4603], ["P", "1a", 0.2488, 0.5432, 0.9567], ["P", "1a", 0.4584, 0.0423, 0.749], ["P", "1a", 0.544, 0.9554, 0.2498], ["P", "1a", 0.749, 0.4586, 0.044], ["P", "1a", 0.9552, 0.2496, 0.5451], ["O", "1a", 0.0077, 0.8123, 0.6178], ["O", "1a", 0.0522, 0.9086, 0.261], ["O", "1a", 0.0907, 0.7424, 0.9456], ["O", "1a", 0.1168, 0.3206, 0.5005], ["O", "1a", 0.185, 0.3849, 0.9916], ["O", "1a", 0.2432, 0.5872, 0.4393], ["O", "1a", 0.2595, 0.051, 0.9061], ["O", "1a", 0.3197, 0.4973, 0.1174], ["O", "1a", 0.3868, 0.9919, 0.1836], ["O", "1a", 0.4123, 0.5609, 0.7577], ["O", "1a", 0.4393, 0.2426, 0.5862], ["O", "1a", 0.4978, 0.1163, 0.3205], ["O", "1a", 0.5042, 0.8827, 0.6755], ["O", "1a", 0.5604, 0.7562, 0.4135], ["O", "1a", 0.5861, 0.4383, 0.2436], ["O", "1a", 0.6165, 0.0065, 0.8123], ["O", "1a", 0.6763, 0.5041, 0.8843], ["O", "1a", 0.7427, 0.945, 0.0914], ["O", "1a", 0.7555, 0.4131, 0.5641], ["O", "1a", 0.8121, 0.6165, 0.0091], ["O", "1a", 0.8835, 0.6764, 0.5044], ["O", "1a", 0.9079, 0.2596, 0.053], ["O", "1a", 0.9445, 0.0913, 0.7442], ["O", "1a", 0.9925, 0.1873, 0.3868]], "relaxed_in": "r²SCAN+U (U = 2.4 eV on Ni, 1 eV on Cr and 1 eV on V)", "starting_structure": "a calculated one from the Materials Project"}, "ground_state": {"method": "r²SCAN+U", "program": "our DFT code", "energy_above_hull_meV_per_atom": 17, "magnetic_order": "ferromagnetic", "kind_of_order_is_decided_in_this_method": false}, "notes_on_the_results": {"notes": ["By Löwdin's projections, V1's d orbitals hold 3.16 electrons, and dxy + dx²−y² − (dxz + dyz)/2 − dz² is −0.54, with z along the axis of Vzz; V2's d orbitals hold 3.08 electrons, and dxy + dx²−y² − (dxz + dyz)/2 − dz² is −0.57, with z along the axis of Vzz; V3's d orbitals hold 3.08 electrons, and dxy + dx²−y² − (dxz + dyz)/2 − dz² is −0.61, with z along the axis of Vzz. These counts move charge from anions to cations, so they compare only between sites with like neighbours, and to about 0.03 electron. A positive imbalance makes Vzz more positive, but uneven p orbitals, which aren't counted, often outweigh it.", "The gradient at Ni1 and Ni2 is less sure than the known error says. In our repeats of gradients over 0.3 × 10²¹ V/m² that passed our other checks, our DFT code's and VASP's sizes differed by over a quarter at 17 of 48 sites of Ni and 12 of 44 of Ir, against 4% of all others.", "Where the asymmetry is near 1, Vzz's sign and axis say little.", "The remaining notes are on the crystal's structure and ground state.", "The crystal's structure is within 0.1 Å of space group R3.", "The crystal's relaxation began in space group R3 with 36 atoms in the primitive cell, and didn't keep that symmetry.", "The magnetic order is undecided, since the lowest states are too close to rank with confidence.", "The electrons with a U may settle in several states, and this is the lowest that a search found in this cell."]}, "run_times": {"this_property": ["Our DFT code, r²SCAN+U single point with electric field gradients (36 atoms, 120 k-points, spin-polarised): 4.4 min on 16 vCPUs (AMD EPYC).", "Our DFT code, r²SCAN+U single point (36 atoms, 120 k-points, spin-polarised): 4.3 min on 16 vCPUs (AMD EPYC).", "Together these used 2.3 vCPU-hours."]}}